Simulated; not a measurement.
{"formula": "Cr4Al11", "space_group": "P-1", "property": "pair of antisites", "of": {"defect": "Al and Cr on each other's sites", "charge": 0}, "method": {"name": "r²SCAN supercell, relaxed in a fixed cell", "program": "dft", "known_error": "It wasn't checked against measurement; in seven tests a larger cell changed it by up to 0.34 eV, and may change it by more where the two atoms aren't neighbours or leave their sites."}, "notes": ["Those differ slightly, which adds to the error of any difference between the runs, and can by itself fail a check.", "Two nearby atoms of unlike elements, from among Al and Cr, were exchanged in an antiferromagnetic supercell of 60 atoms that repeats every 9.8 Å, and all atoms were relaxed in the fixed cell.", "An element's sites are numbered in the order in which the structure lists them.", "The remaining notes are on the crystal's structure and ground state.", "r²SCAN puts the magnetic metals Cr, Fe and Co too low in energy beside many of their compounds, so one that has been made can seem unstable, most of all where that element is among its competing phases.", "r²SCAN can give a metal moments that are too large, or that the real one lacks, and can choose the wrong order."], "values": {"energy_to_exchange_two_nearby_atoms_eV": 1.08}, "structure": {"cell": {"a": 5.134, "b": 5.155, "c": 8.888, "alpha": 74.47, "beta": 90.49, "gamma": 79.48}, "sites": [["Cr", "2i", 0.2833, 0.8474, 0.6038], ["Cr", "2i", 0.3467, 0.597, 0.1314], ["Al", "1a", 0, 0, 0], ["Al", "2i", 0.0565, 0.798, 0.3261], ["Al", "2i", 0.1492, 0.5175, 0.8754], ["Al", "2i", 0.2062, 0.2519, 0.362], ["Al", "2i", 0.4283, 0.3258, 0.6232], ["Al", "2i", 0.4988, 0.0945, 0.124]], "relaxed_in": "r²SCAN", "starting_structure": "a calculated one from the Materials Cloud three-dimensional crystals database, as copied in the data set Massive Atomic Diversity"}, "ground_state": {"method": "r²SCAN", "program": "dft", "energy_above_hull_meV_per_atom": 79, "magnetic_order": "antiferromagnetic"}, "notes_on_the_results": {"notes": ["The cheapest pair is Al4–Cr1 (2.53 Å), whose exchange takes 1.08 eV.", "The mean distance to the atoms that were nearest to each site goes from 2.65 to 2.66 Å with Cr on Al4's site (6 Al and 3 Cr, which end at 2.48 to 2.79 Å) and from 2.65 to 2.73 Å with Al on Cr1's site (8 Al and 1 Cr, which end at 2.62 to 2.86 Å). The distances that shorten by 0.4 Å or more, to under 3.6 Å, are 1 Al–Al from 3.60 to 3.14 Å, 1 Al–Al from 3.86 to 3.18 Å, 1 Al–Al from 3.86 to 3.41 Å and 3 Al–Al from 3.98 to 3.53 Å.", "The exchanged atoms' moments: Cr +2.8 μB, against −2.3 on its own site. Each is counted in a sphere whose size follows the atom's shortest bond, so part of a change can come from that. It has a net moment of 4.93 μB.", "A learned potential (PET-OMat) gave DFT its first guesses, and found no other low minimum by pushing the atoms around this pair, leaving aside any in which it goes back. Also relaxed: Al3–Cr1 (2.73 Å), 0.10 eV higher; Al5–Cr1 (2.75 Å), 0.13 eV higher; Al4–Cr1 (2.58 Å), 0.18 eV higher; Al4–Cr1 (2.66 Å), 0.21 eV higher; Al2–Cr1 (2.50 Å), 0.22 eV higher; Al1–Cr2 (2.48 Å), 0.27 eV higher; Al3–Cr2 (2.55 Å), 0.31 eV higher; Al5–Cr1 (2.61 Å), 0.33 eV higher; Al6–Cr1 (2.77 Å), 0.35 eV higher; Al2–Cr1 (2.81 Å), 0.36 eV higher; Al3–Cr2 (2.72 Å), 0.36 eV higher; Al5–Cr2 (2.62 Å), 0.42 eV higher; and 7 more."]}, "run_times": {"this_property": ["The learned potential PET-OMat, relaxations of a supercell with an antisite pair (60 atoms, 20 defect positions): 57 s on 16 vCPUs (Intel Xeon).", "r²SCAN relaxation in a fixed cell, 7 runs (60 atoms, 3×3×3 k-mesh, spin-polarised): from 2.0 min to 2.8 min (both of those: 6 steps) on 16 vCPUs (AMD EPYC), summing to 16 min.", "r²SCAN single point, 16 runs (spin-polarised): from 12 s (30 atoms, 54 k-points) to 6.4 min (60 atoms, 180 k-points) on 16 vCPUs (AMD EPYC), summing to 41 min.", "r²SCAN relaxation in a fixed cell, with its SCF unconverged, 10 runs (60 atoms, 3×3×3 k-mesh, spin-polarised): 9.6 to 18 min each on 16 vCPUs (AMD EPYC), summing to 2.1 h.", "r²SCAN relaxation in a fixed cell, 10 runs (60 atoms, 3×3×3 k-mesh, spin-polarised): from 28 min (7 steps) to 71 min (17 steps) on 32 vCPUs (AMD EPYC), summing to 7.3 h.", "r²SCAN relaxation in a fixed cell, 6 runs (60 atoms, 3×3×3 k-mesh, spin-polarised): from 22 min to 49 min (both of those: 9 steps) on 16 vCPUs (AMD EPYC), summing to 3.2 h.", "r²SCAN single point, 10 runs (60 atoms, 3×3×3 k-mesh, spin-polarised): 4.9 to 25 min each on 16 vCPUs (AMD EPYC), summing to 3.0 h.", "Together these used 381 vCPU-hours.", "Its runs, timed or not, include those on the perfect crystal."]}}